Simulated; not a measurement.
{"formula": "Cs3KAg2H6", "space_group": "P-3m1", "property": "refractive index and optical absorption", "method": {"name": "r²SCAN+rVV10 by independent particles, moved to HSE06's gap, without excitons, local fields, phonons or spin–orbit coupling", "program": "dft", "known_error": "In our tests on 54 crystals with direct gaps over 1.2 eV, it missed the refractive index measured below the gap by 3% on average, while Abbe numbers were about a quarter too high, and absorption near the edge was often only half the measured."}, "notes": ["The onsets share the error of HSE06's gap. In our tests on 80 compounds of Cu or Ag, HSE06 missed the measured gap by 0.35 eV on average, and was usually too narrow.", "The remaining notes are on the crystal's structure and ground state.", "The gap in r²SCAN+rVV10 is typically 20 to 30% too narrow, by our tests."], "values": {"refractive_index_at_long_wavelengths": 1.8, "electronic_permittivity": 3.24, "refractive_index_at_589_nm": 1.87, "refractive_index_at_589_nm_by_polarisation": {"across c": 1.88, "along c": 1.85}, "birefringence_at_long_wavelengths": 0.022, "birefringence_at_589_nm": 0.026, "abbe_number": 15, "onset_of_direct_absorption_at_1_per_μm_eV": 3.44, "onset_above_band_gap_eV": 0.35, "onset_of_direct_absorption_at_10_per_μm_eV": 3.74, "direct_absorption_at_589_nm_per_μm": 0, "efficiency_of_an_ideal_solar_cell_0.5_μm_thick_by_direct_absorption_percent": 1.3}, "structure": {"cell": {"a": 6.695, "c": 7.516}, "sites": [["Cs", "1a", 0, 0, 0], ["Cs", "2d", "1/3", "2/3", 0.2759], ["K", "1b", 0, 0, 0.5], ["Ag", "2d", "1/3", "2/3", 0.7287], ["H", "6i", 0.1809, 0.8191, 0.7227]], "relaxed_in": "r²SCAN+rVV10", "starting_structure": "a calculated one from the Alexandria database"}, "ground_state": {"method": "r²SCAN+rVV10", "program": "dft", "energy_above_hull_meV_per_atom": 21, "magnetic_order": "none"}, "notes_on_the_results": {"notes": ["Every transition is moved up by 0.71 eV, which makes the least direct gap 3.43 eV, as in HSE06. The band gap in HSE06 is 3.09 eV, and without phonons nothing is absorbed between the two.", "The transition across r²SCAN+rVV10's least direct gap, at L, is weak: its Kane energy 2|p|²/m is 0.15 eV, as a mean over polarisations (0.22 across c and 0.00 along c). The first transition at that point whose mean Kane energy is 1 eV or more lies 1.72 eV higher.", "Some polarisation reaches 1 per μm at 3.43 eV, and at 3.59 eV all of them do, a spread of 0.16 eV. By axis, it is first reached at 3.43 eV across c and 3.59 eV along c.", "Up to 10 eV, the mean ε₂, smoothed by 0.1 eV, has peaks of 1.7 at 3.9 eV and 4.6 at 5.5 eV.", "Sunlight (AM1.5G) offers 1.4 mA/cm² above the band gap of 3.09 eV, of which a film 500 nm thick on a mirror, with no reflection at its front, absorbs 0.5 by direct transitions. With only the radiative loss of a perfect absorber with that gap, a film's efficiency would be 1.3%. With so indirect a gap a real film also absorbs with a phonon's help, as silicon does, and could be far more efficient."]}, "run_times": {"this_property": ["HSE06 single point with band energies (12 atoms, 36 k-points, bands at 4 k-points): 28 s on 16 vCPUs (Intel Xeon).", "r²SCAN+rVV10 single point with independent-particle optics (12 atoms, 72 k-points, 94 bands, k·p interpolation between the k-points): 41 s on 4 vCPUs (Intel Xeon).", "r²SCAN+rVV10 single point with independent-particle optics (12 atoms, 72 k-points, 1 k-point for the optics, 25 empty bands): 27 s on 4 vCPUs (Intel Xeon).", "Together these used 12 vCPU-minutes."]}}